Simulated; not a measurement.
{"formula": "CaMg14FeO16", "space_group": "Pmmm", "property": "dielectric response", "method": {"name": "r²SCAN+U (U = 2.5 eV on Fe) finite displacements for the vibrations and the Born charges, by forces and Berry phases, and HSE06 perturbation theory for the electronic permittivity, at 0 K, in its magnetic order", "program": "dft", "known_error": "In our tests of this method on magnetic insulators in which HSE06 gave a value, most of them with a U, the electronic permittivity was typically 5% from the measured one (12 crystals, whose mean errors reached 10%), and the static one typically 7% (15, many measured at room temperature, whose mean errors reached 21%)."}, "notes": ["But for a few atoms, the crystal's cell is nearly 16 copies of a smaller one. The smaller cell's bands and phonon branches are folded into this one's zone, so a gap may be direct, or a state or mode lie at Γ, only by that folding.", "The indices and the reflectance, at normal incidence, hold well below the gap and above the vibrations, and the polarisability is by Clausius and Mossotti's relation. A single permittivity is a mean over directions, and the single index and the reflectance follow from the mean electronic permittivity. The principal indices are listed lowest first, and the birefringence is their spread.", "Tensors have x along a and y in the plane of a and b, and a Born tensor is that of the atom at its site's listed position, with a row for each direction of the field. An element's sites are numbered in the structure's order.", "The listed frequencies are harmonic, at Γ and transverse, with each degenerate set given once. Stability away from Γ wasn't calculated.", "The remaining notes are on the crystal's structure and ground state.", "In our tests on oxides, the gap in r²SCAN with a U missed measured ones by 0.5 eV on average, and was about as often too wide as too narrow.", "r²SCAN+U can choose the wrong magnetic order, or give one to a crystal that really has none."], "caution": "Some of these results are doubtful; see the notes after them.", "values": {"static_permittivity": 11.3, "electronic_permittivity": 3.14, "ionic_permittivity": 8.18, "refractive_index": 1.77, "principal_refractive_indices": [1.763, 1.769, 1.779], "birefringence": 0.016, "reflectance_below_the_gap": 0.077, "electronic_polarisability_Å3_per_formula_unit": 30.8, "static_permittivity_tensor": [[12.1, 0, 0], [0, 10.8, 0], [0, 0, 11.0]], "electronic_permittivity_tensor": [[3.17, 0, 0], [0, 3.13, 0], [0, 0, 3.11]], "born_charges_e": [{"site": "Ca", "mean": 2.38, "tensor": [[2.49, 0, 0], [0, 2.42, 0], [0, 0, 2.22]]}, {"site": "Mg1", "mean": 1.99, "tensor": [[1.98, 0, 0], [0, 1.98, 0], [0, 0, 2.01]]}, {"site": "Mg2", "mean": 2.01, "tensor": [[1.98, 0, 0], [0, 1.96, 0], [0, 0, 2.1]]}, {"site": "Mg3", "mean": 1.99, "tensor": [[2.03, 0, 0], [0, 2.02, 0], [0, 0, 1.92]]}, {"site": "Mg4", "mean": 2.03, "tensor": [[2.01, 0, 0], [0, 2.01, 0], [0, 0, 2.06]]}, {"site": "Mg5", "mean": 2.0, "tensor": [[2.01, 0, 0], [0, 1.99, 0], [0, 0, 2.0]]}, {"site": "Mg6", "mean": 2.02, "tensor": [[2.05, 0, 0], [0, 1.97, 0], [0, 0, 2.04]]}, {"site": "Mg7", "mean": 2.01, "tensor": [[1.99, 0, 0], [0, 2.01, -0.06], [0, -0.05, 2.01]]}, {"site": "Fe", "mean": 2.07, "tensor": [[2.01, 0, 0], [0, 2.4, 0], [0, 0, 1.82]]}, {"site": "O1", "mean": -2.16, "tensor": [[-2.51, 0, 0], [0, -2.04, 0], [0, 0, -1.93]]}, {"site": "O2", "mean": -2.01, "tensor": [[-1.99, 0, 0], [0, -1.99, 0], [0, 0, -2.05]]}, {"site": "O3", "mean": -2.0, "tensor": [[-2.48, 0, 0], [0, -1.87, 0], [0, 0, -1.67]]}, {"site": "O4", "mean": -2.03, "tensor": [[-2.01, 0, 0], [0, -1.98, 0], [0, 0, -2.1]]}, {"site": "O5", "mean": -2.1, "tensor": [[-1.93, 0, 0], [0, -2.52, 0], [0, 0, -1.84]]}, {"site": "O6", "mean": -2.02, "tensor": [[-1.99, 0, 0], [0, -1.99, 0], [0, 0, -2.07]]}, {"site": "O7", "mean": -2.05, "tensor": [[-1.99, 0, 0], [0, -2.02, 0], [0, 0, -2.13]]}, {"site": "O8", "mean": -2.01, "tensor": [[-1.9, 0, 0], [0, -1.93, 0], [0, 0, -2.21]]}, {"site": "O9", "mean": -2.0, "tensor": [[-2.0, 0, 0], [0, -2.0, 0.02], [0, 0.01, -2.0]]}], "infrared_active_frequencies_cm-1": [178, 180, 181, 188, 223, 245, 260, 261, 265, 271, 279, 280, 282, 284, 290, 308, 311, 329, 331, 333, 338, 339, 344, 352, 360, 362, 366, 371, 374, 378, 382, 388, 394, 398, 405, 411, 416, 422, 422, 443, 455, 457, 459, 467, 485, 515, 522, 524, 555, 566, 569, 576, 603, 603, 647], "permittivity_that_each_adds": [0.0, 0.0, 0.05, 0.01, 0.12, 0.01, 0.0, 0.0, 0.07, 0.02, 0.29, 0.0, 0.05, 0.01, 0.17, 0.04, 0.0, 0.11, 0.01, 2.02, 0.5, 0.52, 0.27, 0.1, 0.29, 0.04, 0.02, 0.7, 1.02, 1.16, 0.01, 0.0, 0.11, 0.0, 0.0, 0.06, 0.02, 0.01, 0.0, 0.0, 0.0, 0.02, 0.0, 0.02, 0.03, 0.02, 0.0, 0.01, 0.02, 0.04, 0.07, 0.08, 0.0, 0.02, 0.06], "other_optical_frequencies_cm-1": [207, 212, 213, 216, 239, 252, 304, 304, 305, 311, 316, 316, 330, 337, 346, 347, 352, 356, 358, 358, 373, 398, 399, 403, 407, 411, 414, 417, 454, 460, 462, 467, 481, 496, 576, 608, 639, 662], "highest_polar_longitudinal_frequency_cm-1": 724}, "structure": {"cell": {"a": 4.289, "b": 8.482, "c": 8.532}, "sites": [["Ca", "1a", 0, 0, 0], ["Mg", "1c", 0, 0, 0.5], ["Mg", "1g", 0, 0.5, 0.5], ["Mg", "2o", 0.5, 0.2558, 0], ["Mg", "2p", 0.5, 0.2513, 0.5], ["Mg", "2s", 0.5, 0, 0.2561], ["Mg", "2t", 0.5, 0.5, 0.2502], ["Mg", "4u", 0, 0.2536, 0.2552], ["Fe", "1e", 0, 0.5, 0], ["O", "1b", 0.5, 0, 0], ["O", "1d", 0.5, 0, 0.5], ["O", "1f", 0.5, 0.5, 0], ["O", "1h", 0.5, 0.5, 0.5], ["O", "2m", 0, 0.2622, 0], ["O", "2n", 0, 0.2511, 0.5], ["O", "2q", 0, 0, 0.2635], ["O", "2r", 0, 0.5, 0.2601], ["O", "4v", 0.5, 0.25, 0.2495]], "relaxed_in": "r²SCAN+U (U = 2.5 eV on Fe)", "starting_structure": "a calculated one from the Materials Project"}, "ground_state": {"method": "r²SCAN+U", "program": "dft", "energy_above_hull_meV_per_atom": 42, "magnetic_order": "antiferromagnetic"}, "notes_on_the_results": {"notes": ["Those differ slightly, which adds to the error of any difference between the runs, and can by itself fail a check.", "Perturbation theory here doesn't take r²SCAN with spin, so the electronic permittivity is HSE06's, on the same structure. The field's k-mesh was a little too coarse. So HSE06's response is corrected by half of the change that PBEsol+U shows from that mesh to a converged one, since HSE06's electronic permittivity changed by about that share in our tests. Uncorrected, the mean electronic permittivity is 3.11.", "Of the 8.18 that the ions add to the mean permittivity, 2.02 comes from the vibration at 333 cm⁻¹ (kinetic energy 48% Mg and 48% O), 1.16 from that at 378 cm⁻¹ (54% O and 44% Mg) and 1.02 from that at 374 cm⁻¹ (66% O and 33% Mg). The lowest vibration that adds 0.1 or more is at 223 cm⁻¹ (40% Mg, 25% Fe, 20% O and 14% Ca), and adds 0.12. The polar vibrations' mean frequency, weighted by what each adds and taken over inverse squares, is 346 cm⁻¹.", "The lowest optical vibration's kinetic energy is 54% Fe, 21% Mg, 15% Ca and 11% O, and the highest one's 85% O and 15% Mg.", "The structure's symmetry forbids piezoelectricity.", "For comparison, the crystal was relaxed again and calculated wholly in PBEsol, with a U of 3.5 eV on Fe. Its volume there is 0.3% larger. Its gap on the k-mesh is then 2.58 eV. That gives a mean electronic permittivity of 3.47 and a static one of 12.0, with the lowest vibration at 172 cm⁻¹. That relaxation, and any run in PBEsol with phonons or Berry phases, count in this record's times, but not in its values.", "The remaining notes are on the crystal's structure and ground state.", "The lowest calculated mixture of competing phases rests on the fitted energy of Fe, with which that metal's compounds are usually off by 0.1 eV for each of its atoms, and seldom by over 0.3. Alloys and other metal-rich compounds of Fe are left out in r²SCAN+U, and one of them might lower the mixture."]}, "run_times": {"this_property": ["r²SCAN+U finite-difference Γ-point phonons with their ground state (64 atoms, 3×3×3 k-mesh, spin-polarised): 59 min on 16 vCPUs (Intel Xeon).", "r²SCAN+U single point with Berry-phase polarisation, 49 runs (64 atoms, 3×3×3 k-mesh, spin-polarised): 29 s to 3.0 min each on 16 vCPUs, summing to 70 min.", "HSE06 single point (64 atoms, 4 k-points, spin-polarised): 4.7 min on 16 vCPUs (AMD EPYC).", "HSE06 DFPT permittivity and Born charges with their ground state (64 atoms, 4 k-points, spin-polarised): 40 min on 32 vCPUs (Intel Xeon).", "PBEsol+U single point, 3 runs (64 atoms, spin-polarised): from 27 s (3×3×3 k-mesh) to 64 s (81 k-points) on 4 vCPUs, summing to 2.2 min.", "PBEsol+U single point (64 atoms, 81 k-points, spin-polarised): 45 s on 16 vCPUs (Intel Xeon).", "PBEsol+U search for the lowest filling of the orbitals (64 atoms, 9 k-points, spin-polarised, light settings): 31 s on one H100 GPU.", "PBEsol+U single point with band energies, 2 runs (64 atoms, 81 k-points, spin-polarised): 52 s (bands at 33 k-points) and 56 s (bands at 8 k-points) on 16 vCPUs.", "PBEsol+U single point with band energies (64 atoms, 81 k-points, bands at 33 k-points, spin-polarised): 5 s on one H100 GPU.", "PBEsol+U single point with band energies (64 atoms, 81 k-points, bands at 8 k-points, spin-polarised): 98 s on 4 vCPUs (Intel Xeon 6975P-C).", "PBEsol+U DFPT permittivity and Born charges with their ground state (64 atoms, 4 k-points, spin-polarised): 4.0 min on 16 vCPUs (Intel Xeon).", "PBEsol+U DFPT permittivity and Born charges with their ground state (64 atoms, 32 k-points, further k-points of its own for the field's response, spin-polarised): 3.2 min on 16 vCPUs (AMD EPYC).", "PBEsol+U relaxation (64 atoms, 3×3×3 k-mesh, spin-polarised, 5 steps): 1.8 min on 4 vCPUs (Intel Xeon Platinum 8488C).", "PBEsol+U DFPT Γ-point phonons, permittivity and Born charges with their ground state (64 atoms, 32 k-points, 64-point k-mesh for the field's response in a reduced basis, spin-polarised): 3.4 h on 32 vCPUs (Intel Xeon).", "Together these used 168 vCPU-hours and 36 s of an H100."]}}